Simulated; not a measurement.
{"formula": "Ru2Sn3", "space_group": "P-4c2", "property": "surface energy and work function", "of": {"face": "(1 0 2)", "terminations": ["Sn, with Sn at 0.39 Å and Sn at 1.13 Å beneath it as cut", "Sn, with Sn at 0.57 Å and 2 Ru at 1.25 Å beneath it as cut"]}, "method": {"name": "r²SCAN on a slab", "program": "dft", "known_error": "In our r²SCAN tests, work functions were 0.2 eV too low on average and up to 0.7 (37 faces of 16 crystals), and five elements' mean surface energies within 21% of measurement; compounds' are untested."}, "notes": ["The surface stress is rough: in our test on one face of a metal, it went from 0.8 to 1.9 N/m with the mesh and the thickness.", "The cut breaks 18.3 Ru–Sn (2.58 to 3.37 Å) and 12.2 Sn–Sn (3.15 to 3.27 Å) bonds per nm², for the two new faces together.", "The slab's two sides differ, so its energy and stress are their means, and any pair of numbers is in the order of the terminations.", "The slab is bare and stoichiometric. A learned potential (PET-OMat) chose its cut and starting positions, from which r²SCAN relaxed it, with its middle held. A reconstruction may have been missed, and no other thickness was tried.", "The values leave out spin–orbit coupling."], "caution": "The crystal's structure or ground state is in some doubt; see the notes after the results.", "values": {"mean_surface_energy_J_per_m2": 1.31, "work_function_eV": [4.42, 4.32], "mean_tensile_surface_stress_averaged_over_directions_N_per_m": 1.5, "outer_atoms_move_out_from_slab_middle_A": [{"Sn": -0.15}, {"Sn": -0.32}]}, "structure": {"cell": {"a": 6.196, "c": 9.973}, "sites": [["Ru", "2a", 0, 0, 0.25], ["Ru", "2d", 0.5, 0.5, 0], ["Ru", "4i", 0, 0.5, 0.1238], ["Sn", "4e", 0.3205, 0.3205, 0.25], ["Sn", "8j", 0.1582, 0.2782, 0.9159]], "relaxed_in": "r²SCAN", "starting_structure": "a measured one from the Crystallography Open Database", "slab": {"atoms": 60, "thickness_A": 11.7, "surface_cell": {"a": 6.2, "b": 15.91, "gamma": 90.0}}}, "ground_state": {"method": "r²SCAN", "program": "dft", "energy_above_hull_meV_per_atom": 0, "magnetic_order": "none"}, "notes_on_the_results": {"notes": ["Another cut of this face gives 1.33 J/m², as the mean of its two sides.", "The remaining notes are on the crystal's structure and ground state.", "The ground state's bands, in r²SCAN, touch or overlap only slightly, and that functional can close a real gap.", "Spin–orbit coupling takes the ground state's density of states at the Fermi level from 0.04 to 0.00 per eV per atom."]}, "run_times": {"this_property": ["The learned potential PET-OMat, first guess at the structure, which DFT may not use (20 atoms): 15 s on 4 vCPUs (AMD EPYC).", "The learned potential PET-OMat, screening and relaxations of candidate slabs, 4 runs: from 62 s (at most 112 atoms, 1 face) to 3.1 min (at most 112 atoms, 12 faces) on 16 vCPUs (Intel Xeon), summing to 6.9 min.", "r²SCAN relaxation in a fixed cell, 7 runs (cell with vacuum): from 1.9 min (40 atoms, 24 k-points, 7 steps) to 9.3 min (80 atoms, 12 k-points, 12 steps) on 16 vCPUs (AMD EPYC), summing to 27 min.", "r²SCAN single point, 12 runs: from 36 s (20 atoms, 567 k-points) to 4.3 min (80 atoms, 30 k-points, cell with vacuum) on 16 vCPUs (AMD EPYC), summing to 25 min.", "Together these used 16 vCPU-hours.", "These runs were for 7 cuts of its faces together."]}}